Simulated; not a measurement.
{"formula": "MgVO3", "space_group": "Cmcm", "property": "surface energy and band edges", "of": {"face": "(1 0 1)", "termination": "MgVO3, with MgVO3 at 1.85 Å beneath it as cut"}, "method": {"name": "r²SCAN+U (U = 1 eV on V) on a slab, with HSE06 for the band edges that are marked so", "program": "dft", "known_error": "Magnets with a gap are untested, and on ten faces of other crystals ionisation energies were on average 0.8 eV too low in r²SCAN and 0.4 eV off in HSE06, and up to 1.7 and 1.1 too low. No slab in those tests had a U."}, "notes": ["The slab was started in the crystal's magnetic order, and no other was tried at the face.", "The band edges are the crystal's own, and leave out the face's states in the gap.", "The moments are sizes, for each element's outermost atoms, however deep those lie. Each is within a sphere whose radius is about 0.4 of its atom's shortest bond, so a change in that bond at the face changes the value by that alone.", "The cut breaks 5.3 Mg–O (2.04 Å) and 5.3 V–O (1.94 Å) bonds per nm², for the two new faces together.", "The slab is bare and stoichiometric. A learned potential (PET-OMat) chose its cut and starting positions, from which r²SCAN+U relaxed it, with its middle held. A reconstruction may have been missed.", "The remaining notes are on the crystal's structure and ground state.", "r²SCAN+U can choose the wrong magnetic order, or give one to a crystal that really has none.", "A U can give moments to a compound with one d electron that really has none, as it does the metal SrVO₃, and VO₂, whose ions really pair."], "caution": "Some of these results are doubtful; see the notes after them.", "values": {"surface_energy_J_per_m2": 0.89, "ionisation_energy_eV": 5.07, "electron_affinity_eV": 2.54, "ionisation_energy_hse06_eV": 6.13, "electron_affinity_hse06_eV": 1.93, "gap_at_face_eV": 1.91, "filled_surface_states_above_valence_top_eV": 0.14, "empty_surface_states_below_conduction_bottom_eV": 0.47, "tensile_surface_stress_averaged_over_directions_N_per_m": 1.5, "outer_atoms_move_out_from_slab_middle_A": {"O": {"least": -0.02, "greatest": 0.17}, "Mg": -0.05, "V": -0.11}, "moment_within_spheres_of_topmost_atoms_μB": {"V": 0.68}, "their_moment_within_spheres_in_the_crystal_μB": {"V": 0.72}}, "structure": {"cell": {"a": 5.258, "b": 10.106, "c": 5.228}, "sites": [["Mg", "4c", 0, 0.0744, 0.25], ["V", "4c", 0, 0.4294, 0.25], ["O", "4c", 0, 0.2662, 0.25], ["O", "8e", 0.2623, 0, 0]], "relaxed_in": "r²SCAN+U (U = 1 eV on V)", "starting_structure": "a calculated one from the Materials Project", "slab": {"atoms": 180, "thickness_A": 16.7, "surface_cell": {"a": 12.53, "b": 12.53, "gamma": 72.5}}}, "ground_state": {"method": "r²SCAN+U", "program": "dft", "energy_above_hull_meV_per_atom": 0, "magnetic_order": "antiferromagnetic", "kind_of_order_is_decided_in_this_method": false}, "notes_on_the_results": {"notes": ["In HSE06 the crystal and the slab may have their open shells in different states, so its band edges are less sure.", "In the slab's middle, the orbitals that have a U started from the crystal's own filling. Near its faces they went on from a thinner slab's, which had started from that too. The free atoms were slightly shaken. Some or all of the outer V ions ended in another filling than the crystal's. The outer ions' other fillings weren't searched, and one may lie lower.", "The remaining notes are on the crystal's structure and ground state.", "The magnetic order is undecided, since the lowest states are too close to rank with confidence.", "The gap depends on the order: in r²SCAN+U and on the same k-points, another state, with a net moment of 1.0 μB per formula unit, has a gap that is 0.14 eV narrower."]}, "run_times": {"this_property": ["The learned potential PET-OMat, first guess at the structure, which DFT may not use (20 atoms): 9 s on 4 vCPUs (AMD EPYC).", "The learned potential PET-OMat, screening and relaxations of candidate slabs, 5 runs: from 6 s (at most 96 atoms) to 7.5 min (at most 200 atoms, 5 faces) on 16 vCPUs (AMD EPYC), summing to 16 min.", "r²SCAN+U relaxation in a fixed cell, 9 runs (spin-polarised): from 18 s (20 atoms, 40 k-points, 5 steps) to 8.1 min (180 atoms, 4 k-points, cell with vacuum, 6 steps) on 16 vCPUs, summing to 23 min.", "r²SCAN+U single point, 2 runs (20 atoms, spin-polarised): 13 s (42 k-points) and 15 s (40 k-points) on 4 vCPUs (AMD EPYC).", "r²SCAN+U single point, 10 runs (spin-polarised): from 14 s (20 atoms, 52 k-points) to 3.8 min (180 atoms, 4 k-points, cell with vacuum) on 16 vCPUs (AMD EPYC), summing to 12 min.", "r²SCAN+U single point with band energies, 3 runs (spin-polarised, cell with vacuum): from 3.1 min (80 atoms, 8 k-points, bands at 22 k-points) to 11 min (180 atoms, 4 k-points, bands at 14 k-points) on 16 vCPUs (AMD EPYC), summing to 18 min.", "r²SCAN+U single point with band energies (20 atoms, 24 k-points, bands at 1 k-point, spin-polarised): 10 s on 4 vCPUs (AMD EPYC).", "HSE06 single point with band energies (20 atoms, 24 k-points, bands at 3 k-points, spin-polarised): 36 s on 16 vCPUs (Intel Xeon).", "HSE06 single point, unfinished (60 atoms, 4 k-points, spin-polarised, cell with vacuum): 10 h on 16 vCPUs (AMD EPYC).", "HSE06 single point, 2 runs (spin-polarised, cell with vacuum): 25 min (120 atoms, 1 k-point) and 70 min (60 atoms, 6 k-points) on 16 vCPUs (AMD EPYC).", "Together these used 204 vCPU-hours.", "These runs were for 3 cuts of its faces together."]}}